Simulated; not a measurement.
{"molecule": "AlCl2(NSi2H6)", "what": "The cross section and rate for the ionisation of dichloro(disilylamido)aluminium by electrons, with its polarisability, in the gas", "formula": "H6AlCl2NSi2", "ligands": {"NSi2H6": "disilylamido"}, "about": "Each species is calculated as one molecule in vacuum, in its lowest form found. Molecules are chosen to fill series, and some have never been made.", "series": ["The ions of MCl2(NSi2H6), in the gas", "The ions of AlCl2X, in the gas"], "method": {"structure": "The lowest form found of the neutral, a singlet, from starts that the learned potential OrbMol-v2 proposed. It was relaxed in ωB97X-D3(BJ), in PySCF.", "cross_section": "The binary-encounter-Bethe (BEB) model of Kim and Rudd (Phys. Rev. A 50, 3954), a formula with no fitted constant, on the binding and kinetic energies of Hartree–Fock orbitals from PySCF 2.15.1. Those are in def2-TZVP. The level with the largest share (98%) of the orbital that ωB97X-D3(BJ)'s ion lacks is moved to ωB97M-V's vertical ionisation energy, as is any that lies above that, and the others keep Hartree–Fock's energies, which are often too deep. The rates depend strongly on those levels, so they're rougher than the peak. It's the total over all the ions that a collision gives, but leaves out excitation followed by autoionisation. Orbitals of like energies are listed together. Atoms beyond Ne have that basis uncontracted, and SBKJC core potentials, after Huo and Kim (Chem. Phys. Lett. 319, 576). Ionisation from those cores is left out.", "on_G₀W₀'s_levels": "The same sum, on ωB97X-D3(BJ)'s orbitals in that basis, with their binding energies from PySCF's G₀W₀ (density-fitted, by analytic continuation), and with no level moved. Each estimates a band of the photoelectron spectrum, without spin–orbit coupling, though beyond about 20 eV a real band often breaks up into satellites. Levels that DFT puts deeper than 40 eV only keep DFT's energies, and are marked so. A level's make-up is Löwdin's, in the free atoms' orbitals.", "dipole_and_polarisability": "ωB97M-V without its VV10 term, in PySCF, with all electrons in x2c-TZVPPall and diffuse functions. The polarisability is the electronic part alone, from the dipole in small static fields."}, "checks_against_measurements": ["On 13 measured peak cross sections of main-group molecules (etchants, CO2 and halides of Si, Ga, Ge and Sn), BEB on Hartree–Fock's levels is off by a mean of 1.54 Å² (20.6%), and it misses the limits that were set beforehand (20% in values, 50% in their differences, and 85% of those with the right sign). Its mean signed error is -9.8%, and its largest is 3.71 Å². Its differences between related molecules are 38% off, and 10 of the 11 that are clearly not zero have the right sign. On those 13, BEB on G₀W₀'s levels is off by 22.7%, and misses the limits too. On 7 more (alcohols, oxides of nitrogen and C2H2), which are too few to judge, the two are off by 12.5% and 20.6%, or 16.1% and 19.5% with a rough value for SiMe4.", "The rates, and the cross sections away from the peak, aren't checked.", "On 240 measured photoelectron bands up to 20 eV, of 50 small closed-shell molecules with no metal (matched in order), G₀W₀ is off by a mean of 0.24 eV (1.6%) and at most 1.0 eV, which passes the limit of 3% that was set beforehand. On 58 measured first bands of closed shells, many with heavy atoms, G₀W₀ is off by a mean of 0.15 eV (1.3%) and at most 0.5 eV, which passes the limit of 3% that was set beforehand. Radicals' aren't checked.", "On 16 measured polarisabilities (of hydrides, halides, three metallocenes and OsO4), ωB97M-V is off by a mean of 0.31 Å³ (3.6%), which passes the limit of 6% that was set beforehand, as do its trends. It had no case like this one, so this counts as unchecked."], "vertical_ionisation_energy_eV": {"ωB97M-V": 10.12, "PBE0-D3(BJ)": 9.85, "r²SCAN-D4": 9.7, "B2GP-PLYP-D3(BJ)": 10.17, "CCSD(T)": 10.27}, "Hartree–Fock_orbitals_[binding_eV,kinetic_eV,electrons]": [[11.3, 30.8, 2, "moved to the ionisation energy"], [12.5, 21.8, 2], [13.0, 22.2, 6], [13.2, 21.8, 2], [13.3, 17.3, 2], [13.4, 19.1, 2], [14.1, 26.2, 2], [14.7, 19.7, 2], [15.0, 24.4, 2], [15.2, 21.7, 2], [16.6, 21.3, 2], [19.3, 16.1, 2], [20.3, 14.7, 2], [29.6, 14.7, 2], [29.8, 17.7, 2], [30.7, 41.9, 2], [423.0, 601.9, 2]], "BEB_cross_section_Å²": {"12 eV": 0.25, "15 eV": 1.87, "20 eV": 6.4, "30 eV": 12.6, "50 eV": 17.2, "70 eV": 17.9, "100 eV": 17.1, "200 eV": 13.1, "500 eV": 7.43, "1000 eV": 4.44}, "its_peak": {"eV": 68, "Å²": 17.9}, "BEB_rate_coefficient_for_Maxwellian_electrons_m³_per_s": {"kT = 2 eV": {"value": 2.7e-16, "with_the_methods'_highest_and_lowest_ionisation_energies": [2.6e-16, 3.1e-16]}, "kT = 3 eV": {"value": 2.8e-15, "with_the_methods'_highest_and_lowest_ionisation_energies": [2.8e-15, 3e-15]}, "kT = 5 eV": {"value": 2.2e-14, "with_the_methods'_highest_and_lowest_ionisation_energies": [2.1e-14, 2.2e-14]}, "kT = 10 eV": {"value": 1.2e-13, "with_the_methods'_highest_and_lowest_ionisation_energies": [1.2e-13, 1.2e-13]}}, "on_G₀W₀'s_levels": {"G₀W₀_levels_[binding_eV,kinetic_eV,electrons,make-up]": [[10.5, 31.9, 2, "57% N 2p, 32% H 1s"], [11.9, 22.0, 2, "64% Cl 3p, 24% H 1s"], [12.3, 25.6, 2, "35% H 1s, 28% N 2p"], [12.5, 21.7, 6, "66% Cl 3p"], [12.8, 16.6, 2, "45% H 1s, 28% Si 3p"], [12.8, 19.8, 2, "69% Cl 3p"], [13.4, 26.8, 2, "63% Cl 3p"], [13.8, 19.4, 2, "32% Si 3p, 30% N 2p"], [14.1, 24.1, 2, "30% Cl 3p, 27% N 2p"], [14.3, 21.4, 2, "43% Cl 3p"], [15.6, 21.0, 2, "37% Cl 3p"], [17.8, 16.6, 2, "35% H 1s, 31% Si 3s"], [18.6, 14.3, 2, "41% Si 3s, 29% H 1s"], [25.2, 15.2, 2, "84% Cl 3s"], [25.4, 24.3, 2, "60% Cl 3s"], [26.0, 34.8, 2, "43% N 2s, 25% Cl 3s"], [391.9, 601.4, 2, "100% N 1s", "DFT's"]], "BEB_cross_section_Å²": {"12 eV": 0.177, "15 eV": 2.55, "20 eV": 7.64, "30 eV": 14.3, "50 eV": 19.1, "70 eV": 19.6, "100 eV": 18.6, "200 eV": 14.1, "500 eV": 7.97, "1000 eV": 4.75}, "its_peak": {"eV": 66, "Å²": 19.7}, "BEB_rate_coefficient_for_Maxwellian_electrons_m³_per_s": {"kT = 2 eV": 3.3e-16, "kT = 3 eV": 3.4e-15, "kT = 5 eV": 2.6e-14, "kT = 10 eV": 1.4e-13}, "agreement": "Its first level, at 10.55 eV, is 4% above ωB97M-V's vertical ionisation energy. Its peak is 10% above that on Hartree–Fock's levels, and its rate at kT = 3 eV is 21% above theirs."}, "in_ωB97M-V": {"dipole_moment_D": 0.93, "mean_polarisability_Å³": 16.0}, "atoms_in_ωB97X-D3(BJ)_Å": "Al 0.000 0.000 0.000; Cl -1.343 -0.576 1.478; Cl -0.456 1.620 -1.211; Si 2.737 -0.609 -1.304; N 1.483 -0.938 -0.148; Si 1.747 -2.290 0.919; H 2.933 -1.772 -2.204; H 2.353 0.574 -2.106; H 4.022 -0.339 -0.612; H 3.054 -2.893 0.552; H 0.682 -3.310 0.765; H 1.793 -1.857 2.335", "run_times": ["ωB97X-D3(BJ) relaxations of a neutral species, with its vibrations, and its single points in four functionals and with spin–orbit coupling, and its ions at that structure, its Hartree–Fock orbitals and its dipole in small fields, in PySCF (12 atoms): 638 s on 8 vCPUs (AMD EPYC).", "ωB97X-D3(BJ) single points of a neutral and its cation, with the neutral's Hartree–Fock orbitals and G0W0 levels, in PySCF (12 atoms): 130 s on 4 vCPUs (Intel Xeon)."]}